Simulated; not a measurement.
{"formula": "In3Ga", "space_group": "Pmmn", "property": "optical response and colour of a metal", "method": {"name": "r²SCAN", "program": "dft", "known_error": "In our tests on 21 metals, its reflectance near 633 nm missed the measured one by 4 percentage points in the median, but by 19 to 28 in copper, TiN and AuAl₂, and in an earlier test by 38 in VN."}, "notes": ["The spectrum is that of independent particles, without local fields or spin–orbit coupling. The free electrons' damping isn't calculated, but taken as 0.1 eV. The transitions between bands are smeared by 0.1 eV, and their lifetimes, which would smooth peaks and dips, are left out.", "A reflectance is a flat surface's at normal incidence, and the colour is that of its mirror reflection in daylight. They and ε are means over polarisations. The film is free-standing and has that mean ε, and the sunlight is AM1.5G. The sphere is far smaller than the wavelength, and a value for a range is a mean over photon energy.", "The lowest plasmon is taken as the first energy at which ε₁ rises through zero with an ε₂ under 2, or under 5 if that zero is sharp. The strongest peak of energy loss can lie far higher. Over 8 eV ε₁ often grazes zero, so the plasmon can be many eV wide, and another zero could have counted. Its energy hasn't been tested against measurement."], "caution": "The crystal's structure or ground state is in some doubt; see the notes after the results.", "structure": {"origin_choice": 2, "cell": {"a": 4.213, "b": 8.419, "c": 5.624}, "sites": [["In", "2a", 0.25, 0.25, 0.2042], ["In", "4e", 0.25, 0.0369, 0.7546], ["Ga", "2b", 0.25, 0.75, 0.4286]], "relaxed_in": "r²SCAN", "starting_structure": "a calculated one from the Alexandria database"}, "values": {"unscreened_plasma_energy_of_free_electrons_eV": 7.49, "least_unscreened_plasma_energy_over_polarisations_eV": 6.59, "polarisation_of_plasmon_and_onset": "along b", "lowest_plasmon_eV": 11.52, "interband_onset_eV": null, "reflectance_percent": {"450 nm": 86, "550 nm": 85, "633 nm": 86, "650 nm": 86}, "permittivity_at_633_nm": {"ε1": -39, "ε2": 23}, "interband_ε2": {"0.5 eV": 153, "0.75 eV": 118, "1 eV": 87, "1.25 eV": 60, "1.5 eV": 42, "2 eV": 21, "3 eV": 6.5, "5 eV": 1.4}, "plasmonic_quality_−ε1/ε2_at_633_nm": 1.7, "colour_CIELAB": {"L*": 94, "a*": 0, "b*": -1, "C*": 1}, "sunlight_absorbed_by_an_opaque_piece_percent": 14, "daylight_through_a_10_nm_film_percent": 12, "width_of_hyperbolic_range_eV": 0.0, "absorption_of_a_small_sphere_in_water_um2_per_um3": {"400 to 700 nm": 4.8, "700 to 1350 nm": 1.4}, "mean_interband_ε2_from_800_to_2500_nm": 88}, "ground_state": {"method": "r²SCAN", "program": "dft", "energy_above_hull_meV_per_atom": 51, "magnetic_order": "none"}, "notes_on_the_results": {"notes": ["The free electrons' plasma energy is 7.49 eV (7.6 along a, 8.2 along b and 6.6 along c). The plasmon is given for light polarised along b, where the crystal conducts best. With the transitions between bands, the lowest plasmon lies at 11.52 eV, where that polarisation's ε₁ rises through zero and ε₂, with the free electrons' part, is 0.10.", "For light polarised along b, the ε₂ of the transitions between bands is already over 1 at 0.3 eV, the lowest energy that is looked at, so no onset is given. A clear window, in which it stays under 1 just above the plasmon, is looked for only where the plasmon lies under 5 eV.", "At 633 nm, depending on the polarisation, it reflects 85% along a, 88% along b and 84% along c, a contrast of 4 points.", "The absorption of a small sphere of it in water has no strong, clear peak between 0.5 and 5 eV, but rises to 82 μm² per μm³ by 5 eV. The sphere's plasmon needs ε₁ near −3.5 and a small ε₂.", "The remaining notes are on the crystal's structure and ground state.", "The crystal's relaxation moved far from the starting structure."]}, "run_times": {"this_property": ["r²SCAN single point with independent-particle optics (8 atoms, 288 k-points, 144-point k-mesh for the optics, 110 bands, k·p interpolation between the k-points): 2.8 min on 4 vCPUs (Intel Xeon)."]}}